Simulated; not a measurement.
{"property": "binding energies and charge levels of a defect pair", "host": "bixbyite In₂O₃", "formula": "In2O3", "space_group": "Ia-3", "defect": "Mo on a site of In next to an interstitial H", "symbol": "Mo_In–H_i", "method": "The defects' values and the gaps are calculated by DFT, and not measured. The main ones are the hybrid HSE06's, with PBE0's and r²SCAN's beside them where those were obtained. The program is the DFT code, a plane-wave PAW code, at 420 eV, with one mean-value k-point in each supercell. In every functional the cell is held at r²SCAN's lattice, and the host's sites and the distances between them are r²SCAN's. At each charge r²SCAN relaxed many starts in the small cell (sites, bonds made or broken, spins and random moves), and the best of those in the main cell. HSE06 then relaxed the best few at the charges that might be stable, with further starts where a carrier might settle on one atom. PBE0, whose gap is wider, relaxed HSE06's lowest states again. Charged cells have Kumagai and Oba's correction (Phys. Rev. B 89, 195205), by our own code, with the static permittivity. Band edges are the perfect crystal's in the same functional, a hybrid's from a coarse mesh plus r²SCAN's change to a fine one, and they aren't shifted to the measured gap. As a check of the size, r²SCAN's lowest structures were relaxed again in the large cell. There is no spin–orbit coupling, dispersion term or vibrational energy. Each run's spin is collinear and fixed. Open shells with no net spin were tried only on dangling bonds in a covalent crystal, or where some moments had turned over by themselves. Holes on separate anions were mostly tried only with parallel spins, so their net spin is undecided.", "known_error": "Against 60 measured levels of pairs, most of them in Si and none a deep one in an oxide, this method's HSE06 missed by 0.09 eV on average and by at most 0.42, so close levels or spins may be in the wrong order, and 14 of the 60 came out metastable or at or beyond a band's edge. Against 18 measured binding energies HSE06 missed by 0.21 eV on average and by at most 0.74, nearly always binding too strongly. Other functionals' values weren't checked against measurements. Levels in wide-gap oxides and nitrides are probably less sure, since they move with the share of exact exchange. The large cell moved about 95% of r²SCAN's levels and bindings by 0.09 eV or less, though it tends to move a layered host's further. Searching 61 defects again, with three times the random moves, found a lower state in HSE06 for 5 of them, by 0.2 to 0.5 eV, and at 7 of 183 stable charges.", "definitions": "The two parts are nearest neighbours of their kinds of site, and an interstitial lies beside its partner or on an atom beside it. A binding energy is the separate parts' energy less the pair's, so it's positive where they attract. At a fixed charge the parts share it in the cheapest way that their counted states allow, which may leave a hole (h⁺) or an electron (e⁻) to the crystal. At a given Fermi level each has its own stable charge, and electrons come and go at that level. A neutral defect is the lowest of its neutral state and its charged ones with their carriers given to the crystal, at the band's edge or self-trapped. Each charge has the lowest sites, shape and spin that were found for it, so a level may join states on unlike sites. Levels are thermodynamic. Stable charges, structures and unlabelled values are HSE06's. A level at or just beyond an edge is of a localised state, and may lie inside the real gap, above all where HSE06's is too narrow. Another functional's values are for the same charges, from its own valence band, and may lie outside its own gap. They're left out where no such state was obtained in it, or its lowest isn't counted. A state isn't counted if a carrier has over 30% of its weight spread on the far half of the atoms, so shallow, hydrogen-like levels are missing, and such a donor or acceptor shows as charged across the gap. Nor is one in which the host breaks down at an extreme charge, by joining its anions with more holes than the parts bring or by further atoms leaving their sites, though most that have a milder charge's shape do count, as do most pairs with v_O at +2. Such states weren't searched in full. A state's energy is its cell's less the perfect cell's, with its electrons exchanged at the valence band's top and no reservoir for its atoms. Its nearest atoms are in Å from its middle. An atom's moment is the spin in its share of the cell, which can be a neighbour's dangling bond's. A small v is a vacancy.", "band_gap_eV": {"HSE06": 2.6, "PBE0": 3.3, "r2SCAN": 1.66}, "binding_energies": {"at_fixed_charge": [{"reaction": "Mo_In(+3) + H_i(+1) → Mo_In–H_i(+4)", "binding_eV": {"HSE06": -0.84, "PBE0": -0.84, "r2SCAN": -0.87, "r2SCAN_in_the_large_cell": -0.84}}, {"reaction": "Mo_In(+2) + H_i(+1) → Mo_In–H_i(+3)", "binding_eV": {"HSE06": -0.58, "PBE0": -0.58, "r2SCAN": -0.59, "r2SCAN_in_the_large_cell": -0.57}}, {"reaction": "Mo_In(+1) + H_i(+1) → Mo_In–H_i(+2)", "binding_eV": {"HSE06": -0.26, "PBE0": -0.26, "r2SCAN": -0.27, "r2SCAN_in_the_large_cell": -0.27}}], "by_fermi_level_in_HSE06": [{"fermi_level": "the host's own trapped hole's", "reaction": "Mo_In(+3) + H_i(+1) → Mo_In–H_i(+4)", "binding_eV": {"HSE06": -0.84}}, {"fermi_level": "mid-gap", "reaction": "Mo_In(+3) + H_i(+1) → Mo_In–H_i(+4)", "binding_eV": {"HSE06": -0.84}}, {"fermi_level": "the conduction band's bottom", "reaction": "Mo_In(+1) + H_i(+1) → Mo_In–H_i(+2)", "binding_eV": {"HSE06": -0.26}}], "between_neutral_defects_in_HSE06": {"binding_eV": {"HSE06": -0.26}, "with_their_carriers_in_the_crystal": ["Mo_In–H_i(+2)", "Mo_In(+1)", "H_i(+1)"]}}, "stable_charges_in_HSE06": [4, 3, 2], "charge_transition_levels": [{"transition": "(+4/+3)", "above_valence_band_eV": {"HSE06": 1.35, "PBE0": 1.72, "r2SCAN": 0.78, "r2SCAN_in_the_large_cell": 0.82}, "below_conduction_band_in_HSE06_eV": 1.25}, {"transition": "(+3/+2)", "above_valence_band_eV": {"HSE06": 2.0, "PBE0": 2.37, "r2SCAN": 1.39, "r2SCAN_in_the_large_cell": 1.41}, "below_conduction_band_in_HSE06_eV": 0.6}], "parts_alone": {"Mo_In": {"stable_charges_in_HSE06": [3, 2, 1], "charge_transition_levels": [{"transition": "(+3/+2)", "above_valence_band_eV": {"HSE06": 1.62, "PBE0": 1.98, "r2SCAN": 1.06, "r2SCAN_in_the_large_cell": 1.08}, "below_conduction_band_in_HSE06_eV": 0.99}, {"transition": "(+2/+1)", "above_valence_band_eV": {"HSE06": 2.31, "PBE0": 2.69, "r2SCAN": 1.7, "r2SCAN_in_the_large_cell": 1.71}, "below_conduction_band_in_HSE06_eV": 0.29}]}, "H_i": {"stable_charges_in_HSE06": [1], "charge_transition_levels": []}}, "states": [{"method": "HSE06", "charge": 4, "stable_for_fermi_levels_eV": [0.0, 1.35], "net_spin_μB": 0, "structure": "One H lies between the sites, with 1 O at 0.99 Å. One Mo lies on a 6-fold site of In, with 6 O at 1.81 to 2.22 Å. Those two atoms are 3.10 Å apart.", "energy_eV": {"HSE06": 619.259}, "of_which_Kumagai_Oba_correction_eV": 2.289, "nearest_atoms": ["H -1.54 0.09 0.09", "Mo 1.54 -0.09 -0.09", "O -1.84 0.71 0.79", "O -2.01 -0.99 -1.13", "O 2.83 0.76 -1.03", "O 2.83 -0.95 0.86", "O 0.88 -1.20 -1.37", "O 0.91 1.05 1.21", "O 0.26 -1.46 1.09", "O 0.27 1.30 -1.26", "In -3.81 -0.12 -0.13", "In -0.77 -0.18 2.52", "In -0.73 2.55 0.15", "In -0.83 -0.01 -2.66", "In -0.80 -2.66 -0.36"], "next_state_found": {"method": "HSE06", "higher_by_eV": {"HSE06": 0.07}, "net_spin_μB": 0, "structure": "One Mo lies on a 6-fold site of In, with 6 O at 1.81 to 2.19 Å. One H lies between the sites, with 1 O at 0.97 Å. Those two atoms are 2.83 Å apart."}}, {"method": "HSE06", "charge": 3, "stable_for_fermi_levels_eV": [1.35, 2.0], "net_spin_μB": 1, "structure": "One H lies between the sites, with 1 O at 0.99 Å. One Mo lies on a 6-fold site of In, with 6 O at 1.87 to 2.20 Å. Those two atoms are 3.01 Å apart. Its largest moments, in μB, are 0.79 on Mo.", "energy_eV": {"HSE06": 620.611}, "of_which_Kumagai_Oba_correction_eV": 1.31, "nearest_atoms": ["H -1.50 0.09 0.09", "Mo 1.50 -0.09 -0.09", "O -1.85 0.71 0.78", "O -2.02 -1.02 -1.15", "O 0.90 -1.25 -1.43", "O 0.91 1.08 1.25", "O 2.84 -1.00 0.94", "O 2.85 0.80 -1.13", "O 0.22 -1.45 1.07", "O 0.23 1.28 -1.26", "In -3.78 -0.13 -0.14", "In -0.74 -0.16 2.52", "In -0.71 2.54 0.16", "In -0.80 -0.04 -2.66", "In -0.78 -2.66 -0.38"], "next_state_found": {"method": "HSE06", "higher_by_eV": {"HSE06": 0.04}, "net_spin_μB": 1, "structure": "One H lies between the sites, with 1 O at 0.98 Å. One Mo lies on a 6-fold site of In, with 6 O at 1.84 to 2.19 Å. Those two atoms are 2.85 Å apart. Its largest moments, in μB, are 0.80 on Mo."}}, {"method": "HSE06", "charge": 2, "stable_for_fermi_levels_eV": [2.0, 2.6], "net_spin_μB": 2, "structure": "One H lies between the sites, with 1 O at 0.98 Å. One Mo lies on a 6-fold site of In, with 6 O at 2.00 to 2.17 Å. Those two atoms are 3.00 Å apart. Its largest moments, in μB, are 1.59 on Mo.", "energy_eV": {"HSE06": 622.611}, "of_which_Kumagai_Oba_correction_eV": 0.597, "nearest_atoms": ["H -1.49 0.10 0.10", "Mo 1.49 -0.10 -0.10", "O -1.88 0.70 0.77", "O -2.05 -1.03 -1.17", "O 2.92 0.82 -1.15", "O 2.92 -1.02 0.95", "O 0.78 -1.32 -1.52", "O 0.79 1.15 1.33", "O 0.26 -1.45 1.07", "O 0.27 1.27 -1.26", "In -3.76 -0.13 -0.14", "In -0.67 -0.11 2.51", "In -0.66 2.52 0.18", "In -0.74 -0.08 -2.66", "In -0.74 -2.65 -0.42"], "next_state_found": {"method": "HSE06", "higher_by_eV": {"HSE06": 0.17}, "net_spin_μB": 2, "structure": "One Mo lies on a 6-fold site of In, with 6 O at 1.94 to 2.16 Å. One H lies between the sites, with 1 O at 0.99 Å. Those two atoms are 2.53 Å apart. Its largest moments, in μB, are 1.59 on Mo."}}, {"method": "HSE06", "charge": 1, "stable_for_fermi_levels_eV": null, "net_spin_μB": 1, "structure": "One Mo lies on a 6-fold site of In, with 1 H at 1.69 Å and 6 O at 1.87 to 2.36 Å. One H lies between the sites, with 1 Mo at 1.69 Å, 4 O at 2.14 to 2.49 Å and 2 In at 2.34 to 2.50 Å. Those two atoms are 1.69 Å apart. Its largest moments, in μB, are 0.80 on Mo.", "energy_eV": {"HSE06": 626.297}, "of_which_Kumagai_Oba_correction_eV": 0.166}], "search": {"charges_tried": [0, 1, 2, 3, 4, 5], "r2SCAN_relaxations_in_the_small_cell": 430, "r2SCAN_relaxations_in_the_main_cell": 37, "HSE06_relaxations": 14}, "host_crystal": {"lattice": "relaxed in r²SCAN", "primitive_cell_Å": ["5.0785 5.0785 5.0785", "5.0785 -5.0785 -5.0785", "-5.0785 5.0785 -5.0785"], "atoms_Å": ["In 0.0000 0.0000 0.0000", "In 0.0000 5.0785 0.0000", "In 0.0000 0.0000 -5.0785", "In 5.0785 0.0000 0.0000", "In -2.1945 5.0785 -2.5393", "In 7.2731 0.0000 -2.5393", "In 2.1945 0.0000 -2.5393", "In 2.8840 5.0785 -2.5393", "In 2.5393 2.8840 0.0000", "In 2.5393 2.1945 -5.0785", "In 7.6178 2.1945 0.0000", "In -2.5393 2.8840 -5.0785", "In 0.0000 2.5393 -7.2731", "In 5.0785 2.5393 2.1945", "In 5.0785 2.5393 -2.8840", "In 0.0000 2.5393 -2.1945", "O 0.9685 1.4232 -3.7361", "O 4.1100 3.6553 -1.3424", "O -0.9685 3.6553 -3.7361", "O 6.0471 1.4232 -1.3424", "O 0.9685 8.7339 -1.3424", "O 4.1100 -3.6553 -3.7361", "O -0.9685 6.5017 -1.3424", "O 6.0471 -1.4232 -3.7361", "O 1.3424 6.0471 -3.6553", "O 3.7361 -0.9685 -1.4232", "O 1.3424 4.1100 -1.4232", "O 3.7361 0.9685 -3.6553", "O 3.7361 6.0471 3.6553", "O 1.3424 -0.9685 -8.7339", "O 3.7361 4.1100 1.4232", "O 1.3424 0.9685 -6.5017", "O 1.4232 6.4210 0.9685", "O 3.6553 -1.3424 -6.0471", "O 3.6553 6.4210 -0.9685", "O 1.4232 -1.3424 -4.1100", "O 3.6553 3.7361 -4.1100", "O 1.4232 1.3424 -0.9685", "O 1.4232 3.7361 -6.0471", "O 3.6553 1.3424 0.9685"], "static_permittivity_in_r2SCAN_xx_yy_zz": [10.5, 10.5, 10.5], "supercells": {"small": {"atoms": 80, "nearest_image_Å": 10.2}, "main": {"atoms": 160, "nearest_image_Å": 14.4, "matrix": [[-1, 1, 0], [-1, -1, -2], [-1, -2, -1]], "k_point": [-0.02, 0.52, -0.25]}, "large": {"atoms": 320, "nearest_image_Å": 17.6}}}, "notes_on_the_results": {"notes_with_values_in_HSE06_unless_they_name_another_method": ["In HSE06 the host traps a hole by itself, 0.11 eV from the band's edge, so a further one that a defect holds no more than 0.05 eV deeper isn't counted."]}, "run_times": ["search of many r²SCAN relaxations, four at a time, in the small cell, 11 runs (80 to 81 atoms): 680 to 3,697 s each on 16 vCPUs (AMD EPYC).", "r²SCAN relaxation, in the main cell, 38 runs: 64 to 513 s each on 8 vCPUs (AMD EPYC, Intel Xeon).", "HSE06 band edges, in the primitive cell (40 atoms): 15 s on 32 vCPUs (AMD EPYC).", "r²SCAN band edges, in the primitive cell, 2 runs (40 atoms): 7 to 12 s each on 32 vCPUs (AMD EPYC).", "HSE06 relaxation, in the main cell, 15 runs: 6 to 24 s each on one H100.", "r²SCAN relaxation, in the large cell: 54 s on 32 vCPUs (AMD EPYC).", "r²SCAN relaxation, in the large cell, 3 runs: 7 to 13 s each on one H100.", "PBE0 relaxation, in the main cell, 4 runs: 7 to 12 s each on one H100.", "PBE0 band edges, in the primitive cell (40 atoms): 12 s on 32 vCPUs (AMD EPYC)."]}